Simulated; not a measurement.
{"formula": "ZnAlVO4", "space_group": "Imma", "property": "relaxed structure and formation energy", "method": {"name": "r²SCAN+U (U = 1 eV on V)", "program": "dft", "known_error": "On oxides and halides with a U in our tests, it missed measured formation enthalpies by 0.03 eV per atom and volumes by 1% on average. Its competing phases and elements may have used one too. Put on one zero, their energies agreed within 0.13 meV per atom in nine of ten, but about one magnetic run in fifty ended in another state."}, "notes": ["A learned potential took the relaxation's first steps, and DFT finished it. No distortion of lower symmetry was looked for, except any that an order of spins or orbitals brings, so the crystal may be unstable against one.", "The hull is built from a list of measured and predicted phases of these elements, in the same method. Most of those were relaxed by a learned potential and then loosely by DFT, which in a few left the potential's cell as it was.", "The energies of the metals with a U, and of O₂, F₂ and Cl₂, each have a shift that is fitted to measured formation enthalpies.", "A label such as O1 counts that element's sites, in the structure's order.", "The formation energy is relative to hcp Zn, fcc Al, V's fitted energy and O₂'s fitted energy.", "Our list of phases has no other structure of this formula, so none was compared.", "Its gap is called direct or indirect in the zone of the magnetic cell, which is twice as large as the crystal's primitive cell and folds its bands.", "In our tests on oxides, the gap in r²SCAN with a U missed measured ones by 0.5 eV on average, and was about as often too wide as too narrow.", "r²SCAN+U can choose the wrong magnetic order, or give one to a crystal that really has none."], "caution": "Some of these results are doubtful; see the notes after them.", "structure": {"cell": {"a": 5.744, "b": 5.838, "c": 8.394}, "sites": [["Zn", "4e", 0, 0.25, 0.6273], ["Al", "4c", 0.25, 0.25, 0.25], ["V", "4a", 0, 0, 0], ["O", "8h", 0, 0.0316, 0.2436], ["O", "8i", 0.2341, 0.25, 0.0213]], "relaxed_in": "r²SCAN+U (U = 1 eV on V)", "before_relaxation": {"source": "a calculated one from the Alexandria database", "space_group": "Imma", "cell": {"a": 5.81, "b": 5.942, "c": 8.526}, "sites": [["Zn", "4e", 0, 0.25, 0.6283], ["Al", "4c", 0.25, 0.25, 0.25], ["V", "4a", 0, 0, 0], ["O", "8h", 0, 0.0332, 0.2445], ["O", "8i", 0.2336, 0.25, 0.0219]]}}, "values": {"formation_energy_eV_per_atom": -2.641, "energy_above_hull_meV_per_atom": 20, "band_gap_eV": 1.23, "gap_is_direct": false, "least_direct_gap_eV": 1.36, "density_g_per_cm3": 4.89, "volume_Å3_per_atom": 10.05, "magnetic_order": "antiferromagnetic", "kind_of_order_is_decided_in_this_method": true, "net_moment_μB_per_formula_unit": 0.0, "dimensions_of_bonding": 3, "is_polar": false, "nearest_neighbours_Å": {"Al–O": 1.92, "Zn–O": 1.97, "V–O": 1.99}, "neighbours": {"Zn": "4 O at 1.97 Å [ZnO₄ tetrahedron, angles 101 to 113°]", "Al": "6 O at 1.92 Å [AlO₆ octahedron, angles 83 to 97°]", "V": "6 O (4 at 1.99 and 2 at 2.05 Å) [VO₆ octahedron, angles 81 to 99°]", "O1": "2 Al at 1.92 Å, 1 Zn at 1.97 Å and 1 V at 2.05 Å", "O2": "1 Al at 1.92 Å, 1 Zn at 1.97 Å and 2 V at 1.99 Å"}, "shortest_distances_of_other_pairs_Å": {"Al–Al": 2.87, "V–V": 2.92, "Al–V": 2.93, "Zn–V": 3.39, "Zn–Al": 3.41, "Zn–Zn": 3.53}, "lowest_mixture_of_other_formulas": [{"formula": "ZnAl2O4", "space_group": "Fd-3m", "share_of_atoms": 0.5, "formation_energy_eV_per_atom": -2.981, "structure_is_from": "the Materials Project"}, {"formula": "ZnV2O4", "space_group": "I4_1/a", "share_of_atoms": 0.5, "formation_energy_eV_per_atom": -2.34, "structure_is_from": "the Materials Project"}], "energy_above_that_mixture_meV_per_atom": 20}, "notes_on_the_results": {"notes": ["Through its 4 O, Zn shares corners with 6 Al and 6 V. Through its 6 O, Al shares edges with 2 Al and 4 V, and corners with 6 Zn. Through its 6 O, V shares edges with 4 Al and 2 V, and corners with 6 Zn.", "Occupations of the d shells' natural orbitals, out of 1 for each spin, with U = 1 eV on V: V, majority 0.99, 0.98, 0.28, 0.24, 0.15 and minority 0.23, 0.21, 0.10, 0.07, 0.06.", "The electrons with a U may settle in several states, and this is the lowest that a search found in this cell. The orbitals with a U have less symmetry than the starting structure, and the atoms were free to follow."]}, "run_times": {"relaxation_and_ground_state": ["The learned potential PET-OMat, first guess at the structure, which DFT may not use (14 atoms): 14 s on 4 vCPUs (AMD EPYC).", "r²SCAN+U single point, 13 runs: from 8 s (14 atoms, 48 k-points, light settings) to 25 s (28 atoms, 24 k-points, spin-polarised, light settings) on 4 vCPUs (AMD EPYC), summing to 3.8 min.", "r²SCAN+U single point, 3 runs (28 atoms, spin-polarised): from 14 s (24 k-points, light settings) to 31 s (150 k-points) on 16 vCPUs (AMD EPYC), summing to 59 s.", "r²SCAN+U search for the lowest filling of the orbitals, 2 runs (spin-polarised, light settings): 13 s (28 atoms, 8 k-points) and 88 s (14 atoms, 16 k-points) on 4 vCPUs (AMD EPYC).", "r²SCAN+U relaxation, 5 runs (spin-polarised): from 12 s (14 atoms, 4×4×4 k-mesh, 4 steps) to 41 s (28 atoms, 36 k-points, 7 steps) on 16 vCPUs (AMD EPYC), summing to 2.1 min.", "r²SCAN+U single point with band energies, 2 runs (28 atoms, 150 k-points, spin-polarised): 30 s (bands at 42 k-points) and 45 s (bands at 97 k-points) on 16 vCPUs (AMD EPYC).", "Together these used 93 vCPU-minutes."]}}